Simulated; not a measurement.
{"film": "Mo5Si3", "face": "Mo₅Si₃(110)", "precursor": "MoI4", "co_reactants": ["SiH2Cl2"], "about": "A calculated cycle of thermal atomic layer deposition (ALD), in growth on one face of the film itself, so it says nothing of nucleation on another material. Its values are calculated, and use a measurement only where they say so. The precursor and the process may never have been tried, and volatility wasn't calculated. * marks an adsorbed species, (g) a gas and (s) a solid. Formulas show which atoms are joined, and no multiple bonds.", "caveat": "In rev-vdW-DF2's tests of this slab with Cl, CO and an adatom, a finer k-mesh than the energies' moved an energy of adsorption by up to 0.01 eV (0.7%), a wider cell (where the site was the same) by 0.010 eV (0.5%), and more held layers by 0.11 eV (5.8%), where the percentages are of those energies' mean size.", "series": ["Thermal ALD on Mo₅Si₃(110) with SiH2Cl2, in which the metal's precursor changes", "Thermal ALD on Mo₅Si₃(110) from MoI4, in which the co-reactant changes", "Thermal ALD from MoI4 and SiH2Cl2, in which the film or its face changes"], "conditions": "MoI4 at 10 Pa for 2 s, then SiH2Cl2 at 100 Pa for 10 s, each followed by 5 s in vacuum.", "method": {"slab": "The slab was cut from the crystal at rev-vdW-DF2's lattice (a = 9.661, c = 4.905 Å), and is 6.8 Å thick, with its lowest 39% of atoms held and Si outermost. In rev-vdW-DF2 it had the lowest surface energy of 18 endings of 3 low-index faces that aren't polar, each in its smallest cell, at chemical potentials midway between those of the film's equilibria with its two neighbouring solids.", "dft": "Plane-wave PAW DFT in our DFT code. Each adsorbed fragment and each step was calculated alone on a slab about 11 to 14 Å wide. Learned potentials proposed poses and paths, and rev-vdW-DF2 gave the structures and the adsorbates' harmonic vibrations. r²SCAN+rVV10, optB88-vdW and RPBE are single points on those. optB88-vdW is close kin to rev-vdW-DF2, so their agreement shows little. RPBE has no dispersion, and can leave a molecule unbound on those structures, which acts as a false barrier to its landing, so its kinetics means little for bulky precursors.", "network": "The steps were listed by rule: the loss of each ligand, the scissions of small fragments, chosen transfers of H and of ligands, and the ways to volatile products. A step outside that list may be faster. A metal complex or silane that any of our cycles doses is taken only in the pose in which it lands, even where a step makes it on the face. Some have a form that is lower by 0.2 to about 2 eV, so such a step can be far too slow.", "rates": "Harmonic transition-state theory, on the adsorbates' own modes less a saddle's lowest, with those under 50 cm⁻¹ raised to that, and ideal gases with their full entropy. There's no tunnelling, and equivalent paths count once. Diffusion and a molecule's landing in its adsorbed state are assumed to have no barrier. An atom joins or leaves a solid, with no barrier, as a bare adatom. On a flat face a lone one usually lies well above the solid, so the last ligand may leave more easily at a real step or island. A metal atom can also do so with one of the face's O, as at a kink, and in a further run with one halogen. Either can give etching, which may or may not be real. Where DFT's layers of a compound film's own elements, or of Al or Zn, gather into islands, atoms also pass straight between those and the solids, which can speed etching as well as growth, though a step's values are a lone adatom's. Other atoms first have to leave theirs.", "simulation": "Our own mean-field rate equations, with 15 sites a nm² and nothing fitted to measurements, ran from the clean face for up to 100 cycles. Residues can go on building up for thousands, so even a growth that isn't marked as still changing may later fall, or stop. By-products never return, one with a metal, Si or B but no C or H leaves no faster than its vapour pressure in that functional allows (where it isn't also a reactant, and the calculated solids and 100 Pa of O2 can make it up; RPBE's is often many powers of ten above the others', and can give false etching), and the face keeps its structure. In a cycle, residues stay on top and block the face, and a solid that their chemical potentials favour is only noted. The precursor was also run by itself, on the steps that all its cycles on this face share, and once more with its metal's carbides, nitrides, oxides and phosphides free to grow and one atomic layer of the film within reach. Any carbon of its own can also become graphite, with no barrier, in a third such run, and in no other. In those three its own O, and its N except on a nitride, are crowded as its other fragments are. No other solid has a surface of its own, so the model can miss the growth of an oxide that ends a real window. The cycles ended sooner only where they repeated exactly, or were very slow to integrate. Any others are marked as still changing if their deposit varied by over 5% plus 0.005 atoms a nm² in the last 30, unless they swing. A swing's mean can depend on the time steps. The metal and each calculated compound of the film's two elements can grow, with no barrier to nucleation or to mixing, though a bare metal atom reaches a compound only through its pure solid, and one atomic layer of the earlier film can react in each cycle, or in the whole of a reactant's run by itself. Many windows rest on that depth. Si or B that nothing takes up stays adsorbed, so its dose limits itself by assumption. Bare foreign adatoms that are under 1e-20 a site name no solid, unless the face also holds islands of them, or bare carbon chains.", "crowding": "A fragment's binding weakens as in DFT's layers of it, or of one with the same two or more atoms other than H, and steeply beyond the densest, which a small cell can make too sharp for a large ligand. Any other, and NH3, is raised by the layer's spreading pressure times its van der Waals footprint, and if it's volatile by at most its binding. Any attraction in DFT's layers is left out, unless single atoms gather into islands. A gas with a calculated vapour pressure counts as volatile above 1e-4 Pa, a sharp switch that can itself start or stop the growth. Only this cycle's own layers lend their curves, so another cycle on this face may crowd the same fragment differently. A molecule that may lie on top of the layer takes almost no room, so one that evaporates slowly can pile up past a layer. A metal complex's saddle is raised as its reactants are, and any other by the mean of its two sides. There are no hydrogen bonds between unlike species, so NH3 and H2O are hindered too much. In 5678 of our rev-vdW-DF2 calculations of a fragment or a saddle in a layer of another, made after this rule was chosen, the mean rise was 0.52 eV, and 0.80 eV by this rule, whose mean error was 0.50 eV (77% of the rises' mean size). 40% of those layers were of O, CO, Cl or F, and 75% on pure metals. A full layer can jam, since a step's products need their whole size in it, which can give a false lack of growth. Growth can be very sensitive to those sizes: making one residue 7% smaller cut one cycle's a hundredfold, and giving fragments that differ only in H their own sizes, in place of one, moved some onsets by over 200 K, in several functionals alike. The model also assumes that H crowds only H, that bare metal atoms crowd only each other, that a co-reactant's own O, N, halogen, Si, B, Al or Zn species crowd only each other (but for O beside a halide or oxide precursor), and that all the rest crowd each other. In DFT's layers those groups do crowd each other. The assumption stands in for a real layer's defects and for reactions on top of it, so the groups' amounts can add up to more than a real face holds. One further run has a single group."}, "checks_against_measurements": ["This model missed our pass mark against published processes (70% of each outcome right, and temperatures within 50 K, better than guessing their median and 75% in order). So did an earlier version, whose cases guided its changes. It ran at its own doses, on flat faces, and is fitted to no case, but wasn't built blind to any. Growth counted, self-limited or not, at any temperature that the paper tried, unless one foreign solid stayed favoured. The figures are rev-vdW-DF2's. Its new cases are too few for a pass. Of 6 processes that grew the metal, it grew it in 3, but all of those are just old cases with one more dose. In 6 that grew an oxide or a nitride, it grew no metal, but nothing else either. For 7 precursors, its temperatures of decomposition were a mean 219 K from the published ones (42% of the absolute temperature; +162 K with its sign), or 120 K (23%; +40 K) if their carbon can become graphite, against 85 K for guessing their median. Many of the published ones are only upper bounds, and one is disputed. On the old cases, which are no test of the changes, it grew the metal in 19 of the 24 that did (RPBE in 4, and rev-vdW-DF2 in 2 if every adsorbate crowds every other), and wrongly in 3 of the 11 that didn't. It was off by 78 K (16%; +58 K) in 18 lowest reported temperatures of growth, against 47 K for guessing, and by 267 K (50%; +255 K) in 8 of decomposition, or 126 K (24%; +37 K) with graphite, against 86 K. Temperatures outside 50 to 650 °C count as those ends, and without graphite 9 of the 15 precursors didn't decompose below 650 °C. Most of the processes that grew the metal burn the ligands of Ru, Rh or Ir, and none confirms the model's growth from a chloride, or of a silicide or an aluminide.", "The model also missed our pass mark on published processes for Co, Cu, Ni, Pt, W and four nitrides, with no silicide or aluminide among them. They were listed beforehand, but the model was then changed after runs on closely related cycles, and a few weren't calculated. In rev-vdW-DF2 it grew the metal in 13 of 15 that did (7 if every adsorbate crowds every other, and 4 in RPBE), though two of those were only a Cu precursor's own decomposition. The count stayed at 13 until more of nitrogen's steps were added, which made it 14, but that came after these results had been seen, so the gain is no test. It grew the metal in just 2 of 12 more that had been set aside as poorer tests. It grew a conducting nitride in 2 of 10 that did, and only from 450 °C. Of 28 that gave an oxide, another nitride or nothing, it wrongly grew the conductor in 11 (4 with that crowding), and nothing in 14. With O₂ or O₃ as the only co-reactant, all 12 processes of Co, Cu, Ni and W really gave oxides, but it gave the metal in 7. It was off by a mean 122 K (23% of the absolute temperature; +89 K with its sign) in 11 lowest reported temperatures of growth, most of all on the nitrides, against 79 K for guessing their median. In 11 temperatures of decomposition, many only bounds and none on Cu or Ni, it was off by 264 K (51%; +264 K), or 135 K (26%; +84 K) with graphite, against 66 K. Those figures count as 650 °C the 2 that didn't grow below that, and the 7 that didn't decompose (1 with graphite).", "Against the tabulated enthalpies of 26 whole reactions of 12 precursors (halides, carbonyls and RuO₄), for each molecule of precursor, the mean absolute error was 1.57 eV (47% of the mean size) in rev-vdW-DF2, 1.59 (47%) in r²SCAN+rVV10, 1.94 (57%) in optB88-vdW and 1.76 (52%) in RPBE. Every one was too far uphill in every method, so the methods' spread doesn't show this error. VASP repeated three of them in all but RPBE, and was a further 0.05 to 0.36 eV uphill (2% to 13% of the error). In rev-vdW-DF2, 93 differences between them of over 0.3 eV (5.1 on average) were 15% off, and 95% had the right sign. So rev-vdW-DF2 missed our pass mark (0.5 eV and 15%). For 3 that burn two precursors' ligands, the mean absolute error was 5.53 eV (8.9% of the mean size) in rev-vdW-DF2, 4.46 (7.1%) in r²SCAN+rVV10, 5.67 (9.1%) in optB88-vdW and 4.88 (7.8%) in RPBE. So rev-vdW-DF2 missed our pass mark (the same).", "Against 15 barriers of small molecules on Ru, Rh, Ir and NiAl, derived from measurements (three are those of functionals that match molecular beams, one of them RPBE), the mean absolute error was 0.41 eV (46% of the mean size) in rev-vdW-DF2, 0.50 (55%) in r²SCAN+rVV10, 0.35 (39%) in optB88-vdW and 0.16 (18%) in RPBE. On average rev-vdW-DF2 put the 7 from the gas 0.56 eV (77%) too low, the 5 splittings on the surface 0.29 eV (31%) too low and the 3 recombinations 0.28 eV (22%) too high. In rev-vdW-DF2, 29 differences between them of over 0.2 eV (0.87 on average) were 58% off, and 86% had the right sign. So rev-vdW-DF2 missed our pass mark (0.2 eV and 25%, with differences under 50% off and 85% right in sign). RPBE met it. Trends between faces are barely tested. No measured case had a halogen, a precursor or a large ligand, or was on Mo or a silicide.", "Against 9 binding energies of H, O and small molecules on Ru, Rh and Ir, derived from measurements, the mean absolute error was 0.33 eV (29% of the mean size) in rev-vdW-DF2, 0.49 (43%) in r²SCAN+rVV10, 0.33 (29%) in optB88-vdW and 0.29 (25%) in RPBE. In rev-vdW-DF2, all of them were too strong. RPBE's error is mostly that of NH₃ and two alkanes, which it binds too weakly or not at all. In rev-vdW-DF2, 7 differences between them of over 0.2 eV (0.61 on average) were 25% off, and 100% had the right sign. So rev-vdW-DF2 missed our pass mark (0.2 eV and 25%, with differences under 50% off and 85% right in sign). Trends between faces are barely tested. No measured case had a halogen, a precursor or a large ligand, or was on Mo or a compound."], "this_network": {"fragments": 48, "steps": {"with a saddle": 58, "with no saddle on their lowest proposed path": 1, "with an estimated top": 7, "dropped, since a fragment of theirs falls apart by itself": 2}, "layers": 8}, "how_steps_are_given": "Each functional's list is the reaction energy and the barrier (electronic, in eV), and log10 of the rate constant per second at 200, 300 and 400 °C. All are for the bare face, and count from reactants that lie apart, so crowding changes them. A rate is the constant times each reactant's coverage, and a landing's is for one site at its dose's pressure. The bonds and the prefactor are rev-vdW-DF2's, and the prefactor goes with the electronic barrier at 300 °C. The lists of fastest steps rank only scissions, chosen transfers and desorption, and not additions or most other reverse steps, which may be faster.", "cycle": {"simulation": "rev-vdW-DF2's at 400 °C", "outcome": "self-limited growth, off the film's composition", "its last cycle's balance for each Mo atom, to two figures, without traces but with side reactions, which an endless supply of gas can make huge": "1.1 MoI4(g) + 460000 SiH2Cl2(g) → MoSi2(s) + 0.046 MoI3(g) + 0.38 SiI4(g) + 17 SiHCl3(g) + 460000 SiCl2(g) + 1.2 SiI2(g) + 11 SiH3Cl(g) + 460000 H2(g) + 1.2 HCl(g)", "route": "One closed route along that cycle's net flows, for one unit of MoSi2. Others run beside it, so its net reaction needn't be the balance.", "net": {"reaction": "MoI4(g) + 12 SiH2Cl2(g) → MoSi2(s) + 8 SiHCl3(g) + 2 SiI2(g) + 8 H2(g)", "electronic energy, and free energy at 200, 300 and 400 °C with each gas at 1 bar, in eV": {"rev-vdW-DF2": [-1.31, -3.85, -4.3, -4.77], "r²SCAN+rVV10": [-0.45, -3.0, -3.44, -3.91], "optB88-vdW": [-0.58, -3.12, -3.57, -4.03], "RPBE": [-0.36, -2.9, -3.35, -3.82]}, "agreement": "The functionals agree on the sign at 300 °C, where they differ by up to 0.95 eV, or 26% of its mean size.", "by_other_methods": {"about": "Enthalpy at 298 K, partly from measurement. The gases and the solid's free atoms are in each method, in Gaussians, with rev-vdW-DF2's vibrations. The atoms condense by their elements' measured enthalpies of sublimation (CRC Handbook, 2000), and a compound forms from its elements in rev-vdW-DF2. It has no spin–orbit coupling, whose lowering of a heavy atom would put deposition further downhill. No rate or simulation uses it. Against the tabulated enthalpies of 12 reductions of gaseous halides and oxides by H₂, the mean absolute error was 0.46 eV (20% of the mean size) in ωB97M-V, 0.55 (23%) in ωB97M(2) and 0.35 (15%) in CCSD(T). So ωB97M-V missed our pass mark (0.5 eV and 15%). On the 26 reactions by which the slabs' methods were checked, the mean absolute error was 0.72 eV (21% of the mean size) in ωB97M-V, 0.85 (25%) in ωB97M(2) and 0.32 (9.4%) in CCSD(T). On the 3 that burn ligands, the mean absolute error was 1.68 eV (2.7% of the mean size) in ωB97M-V, 1.68 (2.7%) in ωB97M(2) and 0.32 (2.1%) in CCSD(T) (on the 1 that gave a value). No scored case had Rh or Ir.", "enthalpy_at_25_°C_eV": {"CCSD(T)": -1.92, "ωB97M-V": -2.1, "ωB97M(2)": -1.44}}}, "doses": [{"dose": "MoI4", "sum": "MoI4(g) + 4 Si* → MoSi2(s) + 2 SiI2(g)", "steps": [{"step": "MoI4(g) → MoI4*", "rev-vdW-DF2": [-3.69, 0.0, 3.5, 3.5, 3.4], "r²SCAN+rVV10": [-3.5, 0.0, 3.5, 3.5, 3.4], "optB88-vdW": [-3.6, 0.0, 3.5, 3.5, 3.4], "RPBE": [-1.73, 0.0, 3.5, 3.5, 3.4]}, {"step": "MoI4* → MoI3* + I*, with no saddle by assumption", "note": "Many starts of MoI4* fell apart as they relaxed on the learned potential PET-MAD, so the simulation lets it split and rejoin with no saddle, beside any path that has one. DFT didn't test that.", "reaction_energy_eV": {"rev-vdW-DF2": -2.36, "r²SCAN+rVV10": -2.5, "optB88-vdW": -2.23, "RPBE": -2.15}}, {"step": "MoI3* → MoI2* + I*", "rev-vdW-DF2": [-0.49, 0.33, 8.7, 9.3, 9.7], "r²SCAN+rVV10": [-0.56, 0.3, 9.0, 9.6, 10.0], "optB88-vdW": [-0.47, 0.35, 8.4, 9.1, 9.6], "RPBE": [-0.35, 0.38, 8.1, 8.8, 9.3], "bonds_at_the_saddle": "Mo–I 4.11 Å", "log10_prefactor": 12.2}, {"step": "MoI2* → MoI* + I*", "rev-vdW-DF2": [0.6, 1.5, -3.3, -0.5, 1.5], "r²SCAN+rVV10": [0.64, 1.58, -4.1, -1.2, 0.9], "optB88-vdW": [0.56, 1.46, -2.9, -0.2, 1.8], "RPBE": [0.49, 1.24, -0.5, 1.8, 3.4], "bonds_at_the_saddle": "Mo–I 4.02 Å", "log10_prefactor": 12.7}, {"step": "MoI* → Mo* + I*", "rev-vdW-DF2": [0.61, 1.25, -0.4, 1.9, 3.5], "r²SCAN+rVV10": [0.68, 1.43, -2.3, 0.3, 2.2], "optB88-vdW": [0.58, 1.16, 0.5, 2.6, 4.1], "RPBE": [0.54, 1.29, -0.9, 1.5, 3.2], "bonds_at_the_saddle": "Mo–I 3.61 Å", "log10_prefactor": 12.8}, {"step": "Si* + I* → SiI*", "times": "2", "rev-vdW-DF2": [0.4, 0.86, 3.4, 5.0, 6.2], "r²SCAN+rVV10": [0.39, 1.0, 1.9, 3.8, 5.1], "optB88-vdW": [0.33, 0.75, 4.6, 6.0, 7.0], "RPBE": [0.23, 0.89, 3.1, 4.8, 5.9], "bonds_at_the_saddle": "Si–I 4.07 Å", "log10_prefactor": 12.6}, {"step": "SiI* + I* → SiI2*", "times": "2", "rev-vdW-DF2": [0.65, 0.95, 2.5, 4.3, 5.5], "r²SCAN+rVV10": [0.7, 1.04, 1.6, 3.5, 4.9], "optB88-vdW": [0.6, 0.92, 2.8, 4.5, 5.7], "RPBE": [0.59, 0.9, 3.0, 4.7, 5.9], "bonds_at_the_saddle": "Si–I 2.77 Å", "log10_prefactor": 12.6}, {"step": "SiI2* → SiI2(g)", "times": "2", "rev-vdW-DF2": [2.82, 2.82, -11.7, -6.7, -3.1], "r²SCAN+rVV10": [3.13, 3.13, -15.0, -9.4, -5.4], "optB88-vdW": [2.81, 2.81, -11.6, -6.6, -3.1], "RPBE": [1.84, 1.84, -1.2, 2.0, 4.2], "log10_prefactor": 18.1}, {"step": "Mo* → Mo(s)", "reaction_energy_eV": {"rev-vdW-DF2": -1.62, "r²SCAN+rVV10": -1.6, "optB88-vdW": -1.6, "RPBE": -1.41}}, {"step": "1/2 Mo(s) + Si* → 1/2 MoSi2(s)", "times": "2", "reaction_energy_eV": {"rev-vdW-DF2": -0.9, "r²SCAN+rVV10": -0.98, "optB88-vdW": -0.83, "RPBE": -0.88}}]}, {"dose": "SiH2Cl2", "sum": "12 SiH2Cl2(g) → 8 SiHCl3(g) + 8 H2(g) + 4 Si*", "steps": [{"step": "SiH2Cl2(g) → SiH2Cl2*", "times": "12", "rev-vdW-DF2": [-1.37, 0.0, 4.9, 4.9, 4.8], "r²SCAN+rVV10": [-1.5, 0.0, 4.9, 4.9, 4.8], "optB88-vdW": [-1.27, 0.0, 4.9, 4.9, 4.8], "RPBE": [-0.47, 0.0, 4.9, 4.9, 4.7]}, {"step": "SiH2Cl2* → SiHCl2* + H*", "times": "12", "rev-vdW-DF2": [-0.76, 0.0, 12.4, 12.4, 12.4], "r²SCAN+rVV10": [-0.76, 0.01, 12.4, 12.4, 12.4], "optB88-vdW": [-0.81, 0.0, 12.4, 12.4, 12.4], "RPBE": [-0.77, 0.0, 12.5, 12.4, 12.4], "bonds_at_the_saddle": "Si–H 1.81 Å", "log10_prefactor": 12.4}, {"step": "SiHCl2* → SiHCl* + Cl*", "times": "4", "rev-vdW-DF2": [-0.21, 0.85, 3.8, 5.4, 6.5], "r²SCAN+rVV10": [-0.18, 0.96, 2.7, 4.4, 5.7], "optB88-vdW": [-0.24, 0.84, 3.9, 5.5, 6.6], "RPBE": [-0.08, 0.82, 4.1, 5.6, 6.7], "bonds_at_the_saddle": "Si–Cl 2.31 Å", "log10_prefactor": 12.9}, {"step": "SiHCl2* → SiCl2* + H*", "times": "8", "rev-vdW-DF2": [-0.11, 0.73, 5.9, 7.2, 8.2], "r²SCAN+rVV10": [-0.1, 0.77, 5.5, 6.9, 7.8], "optB88-vdW": [-0.11, 0.72, 6.0, 7.3, 8.2], "RPBE": [-0.09, 0.75, 5.7, 7.0, 8.0], "bonds_at_the_saddle": "Si–H 2.79 Å", "log10_prefactor": 13.7}, {"step": "SiHCl* → SiCl* + H*", "times": "4", "rev-vdW-DF2": [-0.23, 0.56, 6.9, 7.9, 8.6], "r²SCAN+rVV10": [-0.28, 0.44, 8.2, 9.0, 9.5], "optB88-vdW": [-0.17, 0.64, 6.1, 7.2, 8.0], "RPBE": [-0.23, 0.4, 8.6, 9.3, 9.8], "bonds_at_the_saddle": "Si–H 1.86 Å", "log10_prefactor": 12.8}, {"step": "SiCl* → Cl* + Si*", "times": "4", "rev-vdW-DF2": [-0.14, 0.93, 2.8, 4.6, 5.8], "r²SCAN+rVV10": [-0.13, 1.09, 1.2, 3.2, 4.6], "optB88-vdW": [-0.09, 0.94, 2.7, 4.5, 5.7], "RPBE": [0.01, 0.93, 2.9, 4.6, 5.8], "bonds_at_the_saddle": "Si–Cl 2.17 Å", "log10_prefactor": 12.8}, {"step": "SiCl2* + Cl* → SiCl3*", "times": "8", "rev-vdW-DF2": [0.82, 1.13, 0.7, 2.8, 4.2], "r²SCAN+rVV10": [0.86, 1.19, 0.0, 2.3, 3.8], "optB88-vdW": [0.83, 1.15, 0.5, 2.6, 4.1], "RPBE": [0.8, 0.99, 2.1, 4.0, 5.2], "bonds_at_the_saddle": "Si–Cl 2.43 Å", "log10_prefactor": 12.7}, {"step": "SiCl3* + H* → SiHCl3*", "times": "8", "rev-vdW-DF2": [1.29, 1.37, -1.4, 1.2, 3.0], "r²SCAN+rVV10": [1.29, 1.35, -1.2, 1.4, 3.1], "optB88-vdW": [1.19, 1.3, -0.7, 1.8, 3.5], "RPBE": [0.89, 1.11, 1.4, 3.5, 4.9], "bonds_at_the_saddle": "Si–H 1.55 Å", "log10_prefactor": 13.2}, {"step": "SiHCl3* → SiHCl3(g)", "times": "8", "rev-vdW-DF2": [0.38, 0.38, 12.2, 12.8, 13.1], "r²SCAN+rVV10": [0.41, 0.41, 12.0, 12.6, 12.9], "optB88-vdW": [0.47, 0.47, 11.3, 12.0, 12.5], "RPBE": [-0.36, 0.0, 13.0, 13.1, 13.1], "log10_prefactor": 16.1}, {"step": "2 H* → H2*", "times": "8", "note": "Its top is the highest of several saddles.", "rev-vdW-DF2": [1.01, 1.18, 2.1, 4.3, 6.0], "r²SCAN+rVV10": [1.17, 1.29, 0.9, 3.4, 5.2], "optB88-vdW": [0.96, 1.14, 2.5, 4.7, 6.3], "RPBE": [0.86, 1.11, 2.8, 5.0, 6.5], "bonds_at_the_saddle": "H–H 0.76 Å", "log10_prefactor": 14.8}, {"step": "H2* → H2(g)", "times": "8", "rev-vdW-DF2": [0.06, 0.06, 11.4, 11.4, 11.3], "r²SCAN+rVV10": [0.05, 0.05, 11.5, 11.4, 11.4], "optB88-vdW": [0.07, 0.07, 11.3, 11.2, 11.2], "RPBE": [-0.01, 0.0, 12.2, 12.0, 11.8], "log10_prefactor": 11.9}]}]}, "competing_reactions": {"fastest_steps_of_each_reactant_and_ligand": {"MoI4*": [{"step": "MoI4* → MoI3* + I*, with no saddle by assumption", "values": "as above"}, {"step": "MoI4* → MoI3* + I*", "note": "Its top isn't a converged saddle, but is held where a learned potential's was.", "rev-vdW-DF2": [-2.36, 0.34, 8.6, 9.3, 9.7], "r²SCAN+rVV10": [-2.5, 0.21, 10.0, 10.4, 10.7], "optB88-vdW": [-2.23, 0.42, 7.8, 8.5, 9.1], "RPBE": [-2.15, 0.61, 5.8, 6.9, 7.7], "log10_prefactor": 12.3}, {"step": "MoI4* + Si* → MoI3* + SiI*", "rev-vdW-DF2": [-1.96, 7.6, 8.5, 9.2], "r²SCAN+rVV10": [-2.11, 0.64, 6.2, 7.4, 8.2], "optB88-vdW": [-1.9, 0.44, 8.4, 9.2, 9.7], "RPBE": [-1.92, 0.52, 7.4, 8.4, 9.1], "bonds_at_the_saddle": "Mo–I 3.89 Å, I–Si 2.73 Å", "log10_prefactor": 13.0}, {"step": "MoI4* → MoI4(g)", "rev-vdW-DF2": [3.69, 3.69, -19.8, -13.1, -8.5], "r²SCAN+rVV10": [3.5, 3.5, -17.7, -11.4, -7.0], "optB88-vdW": [3.6, 3.6, -18.7, -12.3, -7.7], "RPBE": [1.73, 1.73, 1.1, 4.1, 6.2], "log10_prefactor": 19.4}], "SiH2Cl2*": [{"step": "SiH2Cl2* → SiHCl2* + H*", "values": "as above"}, {"step": "SiH2Cl2* → SiH2Cl2(g)", "rev-vdW-DF2": [1.37, 1.37, 2.3, 4.8, 6.5], "r²SCAN+rVV10": [1.5, 1.5, 1.0, 3.7, 5.6], "optB88-vdW": [1.27, 1.27, 3.4, 5.7, 7.2], "RPBE": [0.47, 0.47, 12.0, 12.8, 13.1], "log10_prefactor": 16.9}, {"step": "SiH2Cl2* → SiH2Cl* + Cl*", "rev-vdW-DF2": [-0.91, 1.06, 1.5, 3.4, 4.8], "r²SCAN+rVV10": [-0.88, 1.18, 0.2, 2.4, 3.9], "optB88-vdW": [-0.99, 1.09, 1.1, 3.1, 4.6], "RPBE": [-0.8, 1.19, 0.1, 2.3, 3.8], "bonds_at_the_saddle": "Cl–Si 2.88 Å", "log10_prefactor": 12.8}]}, "the_precursor_alone": {"about": "One dose and purge of the precursor on the clean face at 400 °C, in rev-vdW-DF2's simulation.", "gases_given_off_less_taken_up_per_nm2": {"MoI4(g)": -2.7, "I2(g)": 1.6, "I(g)": 0.066, "MoI3(g)": 0.053}, "left_on_each_nm2": {"MoI3*": 2.2, "MoI2*": 0.45}, "doubt": "For its gases to leave at 400 °C, the model's crowding has to weaken their binding: I2's by at least 1.7 eV. On a real face they may stay, or react in another way.", "one_of_its_routes": "MoI4(g) → MoI3* + 1/2 I2(g)", "steps": [{"step": "MoI4(g) → MoI4*", "values": "as above"}, {"step": "MoI4* → MoI3* + I*, with no saddle by assumption", "values": "as above"}, {"step": "2 I* → I2(g)", "times": "1/2", "note": "No minimum was found for I2*, whose pieces stand for it.", "rev-vdW-DF2": [3.96, 3.96, -25.6, -18.4, -13.4], "r²SCAN+rVV10": [4.2, 4.2, -28.1, -20.5, -15.1], "optB88-vdW": [3.96, 3.96, -25.6, -18.4, -13.4], "RPBE": [2.94, 2.94, -14.7, -9.4, -5.7], "log10_prefactor": 16.4}]}, "by_thermodynamics": {"about": "Each reactant's most favourable overall reaction by itself or with the film, whatever its rate, among the calculated solids and this network's gases, by rev-vdW-DF2's free energy at 300 °C.", "MoI4": {"reaction": "1/11 Mo5Si3(s) + MoI4(g) → 16/11 MoI2(s) + 3/11 SiI4(g)", "electronic energy, and free energy at 200, 300 and 400 °C with each gas at 1 bar, in eV": {"rev-vdW-DF2": [-2.13, -1.23, -1.05, -0.87], "r²SCAN+rVV10": [-1.99, -1.08, -0.91, -0.73], "optB88-vdW": [-2.21, -1.3, -1.12, -0.95], "RPBE": [-0.81, 0.1, 0.27, 0.45]}, "agreement": "The functionals disagree on the sign at 300 °C, where they differ by up to 1.39 eV, or 166% of its mean size."}, "SiH2Cl2": {"reaction": "1/14 Mo5Si3(s) + SiH2Cl2(g) → 5/14 MoSi2(s) + 1/2 SiCl4(g) + H2(g)", "electronic energy, and free energy at 200, 300 and 400 °C with each gas at 1 bar, in eV": {"rev-vdW-DF2": [-0.37, -0.54, -0.57, -0.6], "r²SCAN+rVV10": [-0.38, -0.55, -0.58, -0.61], "optB88-vdW": [-0.26, -0.43, -0.46, -0.49], "RPBE": [-0.23, -0.4, -0.43, -0.46]}, "agreement": "The functionals agree on the sign at 300 °C, where they differ by up to 0.15 eV, or 29% of its mean size."}}, "decomposition_in_the_gas": {"method": "Single points in Gaussian bases in our DFT code, on PBE0-D3(BJ) structures, for the single steps that a search with the learned potential OrbMol-v2 found likeliest. Saddles have transition-state theory's rates, and bonds that break without one a ceiling, from rejoining at every collision. The rates are for 10 Pa of the vapour in 100 Pa of N2, and are forward ones alone, so less is lost where the products rejoin. Surfaces, chains and routes of several steps aren't counted, and can be far faster. Against 5 measured rates of silanes' and aluminium alkyls' eliminations at high pressure, the rates were off by a mean factor of 18.1 in ωB97M-V, 19.8 in PBE0-D3(BJ) and 86.0 in r²SCAN-D4. As free-energy barriers, in ωB97M-V, 8 differences between them of over 0.2 eV (0.68 on average) were 29% off, and 100% had the right sign. So ωB97M-V missed our pass mark (tenfold, with differences under 50% off and 85% right in sign). No transition metal's rate was checked, nor the slowing at low pressure. These rates aren't in the simulation.", "MoI4": {"fastest_at_400_°C": "MoI4 → MoI3 + I", "doubts": ["Some of these results are doubtful; see the notes after them."], "log10 of a ceiling on the calculated channels' forward rate per second at 200, 300 and 400 °C": {"ωB97M-V": [-5.8, -2.7, -0.6], "PBE0-D3(BJ)": [-8.7, -5.0, -2.5], "r²SCAN-D4": [-10.2, -6.2, -3.5], "ωB97M(2)": [-9.8, -5.8, -3.2], "CCSD(T)": [-8.4, -4.8, -2.3]}, "notes_on_the_results": {"doubts": ["ωB97M-V's energy of MoI4 → MoI3 + I is 27 kJ/mol below CCSD(T)'s 251 (both electronic), so the main value is unsure."]}}, "SiH2Cl2": {"fastest_at_400_°C": "SiH2Cl2 → SiHCl + HCl", "log10 of the calculated channels' forward rate per second at 200, 300 and 400 °C": {"ωB97M-V": [-18.9, -13.3, -9.4], "PBE0-D3(BJ)": [-17.4, -12.1, -8.4], "r²SCAN-D4": [-18.2, -12.7, -8.9], "ωB97M(2)": [-19.7, -14.0, -10.0], "CCSD(T)": [-19.3, -13.6, -9.7]}}}}, "simulated_growth": {"about": "Simulated every 25 °C. Growth is the metal's atoms a nm² in the last cycle, and counts from 0.15. It's unlimited, as in chemical vapour deposition, if it's over 30 or if a dose of the precursor by itself still deposits over a quarter as much after 200 to 1,900 s of it, on the shared steps, which lack any traps or routes that this cycle's add. That deposit may then still be changing, by tenfold or more. What one reactant deposits otherwise is named at about that share, and etching is a net loss of the metal. Such rates assume an endless supply of gas. Self-limited growth needn't be saturated, since the cycle may clear the residues that stop a reactant by itself. A window is where growth is self-limited, the metal's share of the deposit is within 9 at.% of the film's, the precursor doesn't go on depositing with its residues, and no foreign solid is named. One is named only if it's favoured at the end of every dose (in unlimited growth, of the precursor's), among the elements and the incomplete set of compounds, nearly all binary, that were calculated. The face also has to hold over one atom a nm² of each of its foreign elements, even if only in whole ligands, so a solid may be favoured within a window too. Of several, the one that gains most for each of its atoms is named, though another may be more stable. Wherever growth passed those tests as self-limited, up to five cycles were also run with the precursor's dose 100 times as long, and likewise with that of any co-reactant with Al or Zn. The precursor's part of a deposit is its metal, and that co-reactant's is all the rest. Unless that part was then under 4.5 atoms a nm², or under 7.5 times the usual growth, whole runs followed with the dose 10 and 100 times as long, and one that swings gives its mean. A rise from one length to the next is steep if each usual dose's length adds over 0.15 atoms a nm², and over a quarter of the usual growth. Growth doesn't count as self-limited where that part passes 45 atoms a nm² (80 for the precursor on a metal, with a co-reactant of Si or B, or with one of Al or Zn where the precursor alone deposits under 0.15) with or after a steep rise, even if it then levels off. Where the hundredfold dose gave under 45, but over 13.5 and over 22.5 times the usual growth, a dose 1,000 times as long was run too, which counts only if its own rise is steep. All those runs start from the clean face, which a longer dose can poison sooner, so a rise can be missed. The amounts are given up to 400 °C, and not for the further runs. All four functionals put every checked deposition from a halide, a carbonyl or RuO4 too far uphill, by about half of its enthalpy's mean size, so a lack of growth, or etching, may be false even where they agree.", "doubt": "Any metal from the precursor by itself grows at this compound face's rates, though it would soon cover the face, so such growth may be false. MoI3 leaves as fast as its vapour pressure in the model allows at 400 to 500 °C in rev-vdW-DF2; 425 to 550 °C in r²SCAN+rVV10; 425 to 525 °C in optB88-vdW. That rate is an upper bound, and the pressure can be several powers of ten off, so any etching, onset or end of growth there is unsure. In rev-vdW-DF2 MoI4's dose is over 10,000 times its vapour pressure at 50 to 75 °C, so it would probably just condense there. The model doesn't let it, so any growth there may be false.", "rev-vdW-DF2": {"outcomes": {"50 to 350 °C": "no growth of Mo5Si3", "375 to 425 °C": "self-limited growth, off the film's composition", "450 to 650 °C": "unlimited growth, off the film's composition"}, "°C": [100, 150, 200, 250, 300, 350, 400], "Mo in a cycle": [0, 0, 0, 0, 0.029, 0.14, 1.2], "Si in a cycle": [0, 0.021, 0, 0, 0.057, 0.29, 2.4], "Mo from the precursor alone": [0, 0, 0, 0, 0, 0.011, 0.13], "atoms a nm² in a cycle with longer doses of MoI4": {"375 °C": {"times as long": [1, 10, 100], "Mo": [0.43, 1.6, 4.8], "Si": [0.85, 3.2, 9.7]}, "400 °C": {"times as long": [1, 10, 100], "Mo": [1.2, 3.1, 14], "Si": [2.4, 6.3, 28]}}, "at_350_°C_where_the_cycles_give_no_growth": {"left_on_each_nm2": {"Si*": 4.6, "MoI3*": 1.4, "MoI2*": 1.2, "Cl*": 0.67}, "most_limiting_step": "MoI* → Mo* + I*, in the dose and purge of MoI4. Its barrier on the bare face is 1.25 eV. Made ten times faster both ways, it raises the growth a few cycles later from 0.14 to 0.48, the most of 25 tried that pile up no residue. Over the last 20 of 200 more cycles the mean growth is 0.48 with that haste, and 0.14 without. It makes a bare adatom, which real growth may not need."}}, "r²SCAN+rVV10": {"outcomes": {"50 to 425 °C": "no growth of Mo5Si3", "450 to 550 °C": "self-limited growth, off the film's composition", "575 to 650 °C": "unlimited growth, off the film's composition"}, "°C": [100, 150, 200, 250, 300, 350, 400], "Mo in a cycle": [0, 0, 0, 0, 0, 0.0074, 0.05], "Si in a cycle": [0, 0, 0, 0, 0, 0.015, 0.099], "Mo from the precursor alone": [0, 0, 0, 0, 0, 0, 0], "at_400_°C_where_the_cycles_give_no_growth": {"left_on_each_nm2": {"Si*": 12, "MoI2*": 2.2, "MoI3*": 0.54, "SiCl*": 0.084}, "most_limiting_step": "MoI* → Mo* + I*, in the dose and purge of MoI4. Its barrier on the bare face is 1.43 eV. Made ten times faster both ways, it raises the growth a few cycles later from 0.05 to 0.15, the most of 20 tried that pile up no residue. Over the last 20 of 200 more cycles the mean growth is 0.15 with that haste, and 0.05 without. It makes a bare adatom, which real growth may not need."}}, "optB88-vdW": {"outcomes": {"50 to 325 °C": "no growth of Mo5Si3", "350 to 400 °C": "self-limited growth, off the film's composition", "425 °C": "growth, off the film's composition; the deposit rises steeply with a longer dose of MoI4, to several layers", "450 to 475 °C": "unlimited growth, off the film's composition", "500 to 525 °C": "unlimited growth, off the film's composition; a dose converts or removes nearly all of the main solid within reach, so the amounts may depend on that assumed depth", "550 to 650 °C": "unlimited growth, off the film's composition"}, "°C": [100, 150, 200, 250, 300, 350, 400], "Mo in a cycle": [0, 0, 0, 0, 0.044, 0.31, 1.4], "Si in a cycle": [0, 0.0054, 0, 0.0064, 0.089, 0.63, 2.7], "Mo from the precursor alone": [0, 0, 0, 0, 0, 0.016, 0.17], "atoms a nm² in a cycle with longer doses of MoI4": {"375 °C": {"times as long": [1, 10, 100], "Mo": [0.84, 1.7, 7.3], "Si": [1.7, 3.3, 15]}, "400 °C": {"times as long": [1, 10, 100], "Mo": [1.4, 3.3, 19], "Si": [2.7, 6.7, 38]}}, "at_325_°C_where_the_cycles_give_no_growth": {"left_on_each_nm2": {"Si*": 2.3, "MoI3*": 1.9, "Cl*": 1.6, "MoI2*": 0.77}, "most_limiting_step": "MoI* → Mo* + I*, in the dose and purge of MoI4. Its barrier on the bare face is 1.16 eV. Made ten times faster both ways, it raises the growth a few cycles later from 0.11 to 0.34, the most of 18 tried that pile up no residue. Over the last 20 of 200 more cycles the mean growth is 0.34 with that haste, and 0.11 without. It makes a bare adatom, which real growth may not need."}}, "RPBE": {"outcomes": {"50 to 325 °C": "no growth of Mo5Si3", "350 °C": "unlimited growth, off the film's composition", "375 to 500 °C": "unlimited growth", "525 to 650 °C": "unlimited growth, off the film's composition"}, "°C": [100, 150, 200, 250, 300, 350, 400], "Mo in a cycle": [0, 0, 0, 0, 0.017, 0.35, 3.6], "Si in a cycle": [0, 0, 0.0067, 0.04, 0.035, 0.61, 2.2], "Mo from the precursor alone": [0, 0, 0, 0, 0.006, 0.16, 2.3], "still_changing_in_the_last_cycle": "275 °C", "at_325_°C_where_the_cycles_give_no_growth": {"left_on_each_nm2": {"Cl*": 2.8, "MoI2*": 2.4, "MoI3*": 0.27, "I*": 0.079}, "most_limiting_step": "MoI* → Mo* + I*, in the dose and purge of SiH2Cl2. Its barrier on the bare face is 1.29 eV. Made ten times faster both ways, it raises the growth a few cycles later from 0.082 to 0.34, the most of 16 tried that pile up no residue. Over the last 20 of 200 more cycles the mean growth is 0.34 with that haste, and 0.082 without. It makes a bare adatom, which real growth may not need."}}, "rev-vdW-DF2, if every adsorbate crowds every other": {"50 to 375 °C": "no growth of Mo5Si3", "400 to 450 °C": "unlimited growth", "475 to 650 °C": "unlimited growth, off the film's composition"}, "rev-vdW-DF2, if a metal atom can join or leave the film with one halogen, as at a kink": {"50 to 250 °C": "no growth of Mo5Si3", "275 to 350 °C": "self-limited growth, off the film's composition", "375 to 400 °C": "unlimited growth, off the film's composition", "425 to 450 °C": "unlimited growth, off the film's composition; a dose converts or removes nearly all of the main solid within reach, so the amounts may depend on that assumed depth", "475 to 500 °C": "unlimited growth, off the film's composition", "525 to 550 °C": "unlimited growth", "575 to 650 °C": "unlimited growth, off the film's composition"}}, "one_simulated_cycle": {"about": "Cycle 5 of rev-vdW-DF2's simulation at 400 °C, on each nm². Only the largest amounts are given.", "doses": [{"dose": "MoI4", "gases_given_off_less_taken_up": {"MoI4(g)": -1.2, "SiI2(g)": 0.93, "SiI4(g)": 0.45, "MoI3(g)": 0.055, "I2(g)": 0.034, "SiClI3(g)": 0.025, "I(g)": 0.013}, "left_after_its_purge": {"Si*": 5.6, "MoI3*": 1.7, "MoI2*": 0.95, "SiI*": 0.15}, "change_in_solids": {"MoSi2(s)": 1.2}}, {"dose": "SiH2Cl2", "gases_given_off_less_taken_up": {"SiH2Cl2(g)": -550000, "H2(g)": 550000, "SiCl2(g)": 550000, "SiHCl3(g)": 20, "SiH3Cl(g)": 13, "HCl(g)": 1.4, "SiI2(g)": 0.46}, "left_after_its_purge": {"Si*": 9.5, "MoI2*": 1.7, "MoI3*": 0.88, "I*": 0.14}, "change_in_solids": {"MoSi2(s)": 0.037}}]}, "simulated_window_up_to_400_°C": {"rev-vdW-DF2": "none", "r²SCAN+rVV10": "none", "optB88-vdW": "none", "RPBE": "none", "agreement": "No functional has one.", "rev-vdW-DF2, if every adsorbate crowds every other": "none", "rev-vdW-DF2, if a metal atom can join or leave the film with one halogen, as at a kink": "none", "self-limited growth, without the window's other conditions": {"rev-vdW-DF2": "375 to 400 °C", "r²SCAN+rVV10": "none", "optB88-vdW": "350 to 400 °C", "RPBE": "none"}}}